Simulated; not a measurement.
{"formula": "Ni3OF5", "space_group": "P2_1", "property": "orbital make-up of the electronic states", "method": {"name": "r²SCAN+U (U = 2.4 eV on Ni), with Löwdin's projections of the states", "program": "our DFT code", "known_error": "In our tests on eleven compounds of Cr to Ni, VASP's U, which acts on other orbitals than our DFT code's, gave the d states 1 to 9 points more of the valence edge, in one made the lowest empty state another band's, and moved the d states' centre up by up to 0.4 eV and the anion's p down by up to 0.6 in the five where those were compared, while another choice of orbitals often changes a share by 10 to 60% of itself."}, "notes": ["Our DFT code projects the states on free atoms' orbitals, made orthogonal by Löwdin's method, and our own script averages over energy, so counts and shares are approximate.", "A shell's centre is the mean energy of the middle 80% of its filled states, over all its element's atoms, and its marks are the means around their 10% and 90% points. Its count includes its share of the bonds, so a formally empty shell has one too.", "What a shell has below the lowest energy that is counted, as in the 2s bands of N, O and F, is left out, so its count can be short.", "Energies are from the valence-band top, and states are counted down to −12 eV. A shell may have gaps between its marks, so its centre is a mean and needn't be a level. Weight in a distant band can pull a mark far out, and the centre too.", "The U lowers the filled states of the shell that it acts on and raises the empty ones, so these figures depend on its size.", "The shares of the highest filled and the lowest empty state are means over any states that are degenerate with them. Those within 0.3 eV can differ, since a flatter band nearby can outweigh that state.", "The rest of the states lies in shells that aren't named, such as most elements' outer s, or in no orbital, as between the atoms. Most metals' empty p shells aren't projected on, so their neighbours' counts and shares take in part of that weight.", "The remaining notes are on the crystal's structure and ground state.", "In our tests on five chlorides and bromides, the gap in r²SCAN with a U was up to 1.5 eV too narrow. We have tested no fluoride, whose gap may be several eV too narrow.", "r²SCAN+U can choose the wrong magnetic order, or give one to a crystal that really has none."], "values": {"filled_shells": {"Ni 3d": {"electrons_per_atom": 8.1, "centre_eV": -2.47, "lower_mark_eV": -5.6, "upper_mark_eV": -0.9}, "O 2p": {"electrons_per_atom": 4.8, "centre_eV": -3.02, "lower_mark_eV": -5.7, "upper_mark_eV": -0.6}, "F 2p": {"electrons_per_atom": 5.7, "centre_eV": -3.84, "lower_mark_eV": -5.9, "upper_mark_eV": -1.6}}, "shares_within_0.3_eV_of_the_valence_band_top_percent": {"Ni 3d": 42, "O 2p": 29, "F 2p": 27, "the rest": 2}, "shares_within_0.3_eV_of_the_conduction_band_bottom_percent": {"O 2p": 74, "Ni 3d": 21, "F 2p": 2, "the rest": 2}, "shares_of_the_highest_filled_state_percent": {"Ni 3d": 42, "F 2p": 29, "O 2p": 28, "the rest": 1}, "shares_of_the_lowest_empty_state_percent": {"O 2p": 75, "Ni 3d": 19, "F 2p": 2, "the rest": 3}}, "structure": {"cell": {"a": 5.575, "b": 4.639, "c": 7.697, "beta": 93.9}, "sites": [["Ni", "2a", 0.0763, 0, 0.3307], ["Ni", "2a", 0.2518, 0.5015, 0.9914], ["Ni", "2a", 0.412, 0.9791, 0.6682], ["O", "2a", 0.2133, 0.6898, 0.7666], ["F", "2a", 0.0442, 0.7867, 0.1023], ["F", "2a", 0.1219, 0.1934, 0.5636], ["F", "2a", 0.2856, 0.2946, 0.2258], ["F", "2a", 0.3809, 0.7939, 0.4295], ["F", "2a", 0.453, 0.1913, 0.8975]], "relaxed_in": "r²SCAN+U (U = 2.4 eV on Ni)", "starting_structure": "a calculated one from the Alexandria database"}, "ground_state": {"method": "r²SCAN+U", "program": "our DFT code", "energy_above_hull_meV_per_atom": 68, "magnetic_order": "antiferromagnetic"}, "run_times": {"this_property": ["Our DFT code, r²SCAN+U single point with density of states (18 atoms, 120 k-points, 960-point k-mesh for the density of states, spin-polarised): 9.2 min on 16 vCPUs (Intel Xeon)."]}}